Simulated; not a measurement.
{"formula": "K3MgCd2Cl9", "space_group": "P-3m1", "property": "spin–orbit splittings at the band edges", "method": {"name": "r²SCAN with spin–orbit coupling", "program": "dft", "known_error": "In our tests on 11 semiconductors with no atom heavier than tellurium, r²SCAN's split-off energies were typically 5% under the measured ones (in Carrier and Wei, arXiv:cond-mat/0403409), while its gaps are usually too narrow, and its spin splittings have had only one test against measurement (Sakano et al., arXiv:1205.3005)."}, "notes": ["The bands, and so the gap, were made self-consistent with spin–orbit coupling, with no atom moved.", "The crystal has an inversion, which with time reversal keeps every level twofold, so no band's spins are split.", "The remaining notes are on the crystal's structure and ground state.", "The gap of a halide in r²SCAN+rVV10 is typically 25 to 35% too narrow, by our tests."], "values": {"r²SCAN_gap_without_the_coupling_eV": 3.48, "r²SCAN_gap_with_the_coupling_eV": 3.45, "valence_top_at": "A", "conduction_bottom_at": "Γ", "valence_spin_splitting_meV": 0, "valence_spin_splitting_coefficient_α_eV_Å": 0, "conduction_spin_splitting_meV": 0, "conduction_spin_splitting_coefficient_α_eV_Å": 0}, "structure": {"cell": {"a": 7.189, "c": 8.81}, "sites": [["K", "1a", 0, 0, 0], ["K", "2d", "1/3", "2/3", 0.3309], ["Mg", "1b", 0, 0, 0.5], ["Cd", "2d", "1/3", "2/3", 0.8263], ["Cl", "3e", 0.5, 0, 0], ["Cl", "6i", 0.1624, 0.8376, 0.6612]], "relaxed_in": "r²SCAN+rVV10", "starting_structure": "a calculated one from the Alexandria database"}, "ground_state": {"method": "r²SCAN+rVV10", "program": "dft", "energy_above_hull_meV_per_atom": 54, "magnetic_order": "none"}, "notes_on_the_results": {"notes": ["Without the coupling, the valence edge at A has three levels within 1.0 meV. With it, the second pair of levels there lies 3.9 meV lower than the first, and the third 77 meV lower. The closest fit to one threefold level has a split-off energy of 75 meV. That doesn't count as a value, since without the coupling another level lies only 45 meV beyond them, and may be among those pairs.", "Without the coupling, the conduction edge isn't a threefold level that lies clear of the other bands, so it gets no split-off energy."]}, "run_times": {"this_property": ["r²SCAN single point, 2 runs (15 atoms): 12 s (36 k-points) and 33 s (135 k-points) on 4 vCPUs (Intel Xeon).", "r²SCAN single point with band energies, 2 runs (15 atoms, 36 k-points): 22 s (bands at 10 k-points) and 23 s (bands at 25 k-points) on 4 vCPUs (Intel Xeon).", "r²SCAN+SOC single point with band energies (15 atoms, 36 k-points, with a search for the band edges over many further k-points): 19 s on 16 vCPUs (Intel Xeon).", "Together these used 11 vCPU-minutes."]}}